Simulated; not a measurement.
{"title": "Selective deposition: HfCl₄ [hafnium tetrachloride] on a layer of the inhibitor Si(nPr)(OMe)₃ [trimethoxy(propyl)silane] on amorphous HfO₂ with 6.7 OH per nm²", "layer": {"each_molecule_binds_by": "Si(nPr)(OMe)₃ + H* → SiC₅H₁₃O₂* + CH₄O", "molecules_in_the_full_cell": 3, "molecules_per_nm2": 2.5, "note": "The layer is taken as given here, whether or not it would form and last at a process's temperature."}, "notation": "A star marks what is bound to the surface, and an inhibitor's group is written as its formula in square brackets.", "series": [{"series": "Selective deposition: HfCl₄ [hafnium tetrachloride] on a layer of Si(nPr)(OMe)₃ [trimethoxy(propyl)silane] on each surface", "what_changes": "the surface"}, {"series": "Selective deposition: each precursor on a layer of Si(nPr)(OMe)₃ [trimethoxy(propyl)silane] on amorphous HfO₂ with 6.7 OH per nm²", "what_changes": "the precursor"}, {"series": "Selective deposition: HfCl₄ [hafnium tetrachloride] on a layer of each inhibitor on amorphous HfO₂ with 6.7 OH per nm²", "what_changes": "the inhibitor"}], "method": {"slab": "The slab was cut from a glass that the learned potential PET-MAD-S 1.6 quenched from the melt, and that r²SCAN+rVV10 relaxed to zero stress. Its lower part is held, and carries three split water molecules. That potential placed the water, and annealed the slab, and r²SCAN+rVV10 then chose among several forms. Learned potentials proposed the layer's packing. For this record DFT relaxed all but the 49 held atoms of the slab's 165 (Hf₂₈Si₃C₁₅H₅₀O₆₉), in a periodic cell of 11.05 by 10.82 Å at 92° (1.19 nm²) that is 32.5 Å high. Those atoms and that height are the full layer's.", "dft": "Plane-wave PAW DFT, with a cutoff of 540 eV (around which the plane waves fade out), the Γ point alone, Gaussian smearing of 0.01 eV and a dipole correction. Each gas is one molecule in a box, at the same cutoff. Structures were converged on r²SCAN+rVV10's own forces, to 0.05 eV/Å, or at worst 0.1, unless a doubt says otherwise, by our optimiser, in which a learned potential only chooses the next point. Each energy is then a single point with a search for lower electronic states, magnetic ones included. The values in HSE06-D3(BJ), optB88-vdW, rev-vdW-DF2 and ωB97M-V are such single points on r²SCAN+rVV10's structures, and not those methods' own minima or saddles.", "search": "The structures were proposed by the potential PET-MAD (PET-MAD-S 1.6, learned from r²SCAN without spin), with D3(BJ) added. For binding, the whole precursor was dropped on the layer from up to 32 starts, and the lowest were briefly annealed with the layer. A reaction's own start counts as bound too, unless the potential's way in to it has a hump that would hinder it. A lower start behind such a hump is noted, or listed as a reaction if it binds by over 1.8 eV. Each search's energies count from the lowest, in DFT, of a few forms of the layer alone, among them any lower one that it had itself made. These reactions were searched, unless a note says otherwise: the sort that is fastest on the clean face and up to two others, at the roomiest places that the layer leaves, and the likeliest of a few sorts of attack on the inhibitor. For each, the precursor was lowered into the layer from up to 32 starts, held with its bonds half made, and annealed. The lowest structures were climbed to saddles, or scanned along those bonds. Where the top was low, the precursor was also drawn back out by stages, to look for a higher point on its way in. DFT then converged the best path's top and its products, but didn't follow the path between them. A saddle has a negative curvature in DFT along the reacting bonds, and may have soft unstable motions besides. Where none was reached, the top is a structure that springs held, without the springs' energy, which can lie above or below the true saddle. Where the way in has a top too, the values are for the one whose free energy at 500 K is estimated to be higher, and each rate takes whichever is higher by its own method and temperature. A second learned potential also annealed some of the best structures, and its structure is used where DFT found that clearly lower. A lower pose or path, or another reaction altogether, may exist.", "states": "All of these are r²SCAN+rVV10's, unless a key names another method. An atom's number is its place in the cell, and a bonded neighbour is any atom within about 1.3 times the sum of the covalent radii, which at a saddle can be a mere contact. Energies count from the surface before the step, with any arriving gas far away. A slab's gap and edges are those of the whole thin slab at its k-points, surface states and underside included, so they aren't the material's own. The dipole is the whole cell's, and is positive where its positive end is on top. The room above a site is the mean distance to the inhibitors' nearest heavy atom from points 1.5, 3 and 4.5 Å above it, each counted up to 6 Å. Positions are those of the precursor and the atoms that hold it, with the vacuum along +z.", "rates": "Rates are by transition-state theory, from each named method's energies on r²SCAN+rVV10's structures, with a value for each temperature. The spread is the range of the methods' logarithms. rev-vdW-DF2 and optB88-vdW are close kin, so their agreement shows little. Gases are ideal, with their translation, rigid rotation, symmetry number and spin. Calculated vibrations are r²SCAN+rVV10's harmonic ones, of the whole molecule and of the surface's light atoms that it engages. A small imaginary one counts as real, and any under 50 cm⁻¹ is raised to that. Vibrations from the clean face are r²SCAN+rVV10's harmonic ones for the same sort of state without the inhibitor, so they leave out any entropy that crowding takes. Estimated vibrations come from a rule of ours, which turns a gas's rigid motions into soft vibrations and is fitted to calculated ones, so their prefactors are only typical ones. On 919 calculated states, most of them outside that fit, it misses the free energy's thermal part by 12% on average (about 13-fold in a rate at 280 °C), and by far more with bulky ligands, so it's shifted to match a like calculated state where there is one. Every site is taken to cover 0.2 nm², to match the calculated one, to ignore its neighbours and to trap each molecule that strikes it while it's empty. Desorption follows from that by detailed balance. “At once” marks a constant over kT/h, about 10¹³ s⁻¹, where this theory fails and no spread is given. A reaction's rate is how fast an unreacted site is converted for good, if that were its only reaction. A product can fall back until its by-product leaves, or until a further step uses it up, which is assumed to take a second. Only the time that a site spends unreacted is counted, so a rate can exceed that step's. The rate includes the wait for a molecule, so it can't exceed the collisions, and methods that all reach that limit may still differ on the barrier. Tunnelling, other conformers and a weakly bound molecule's free gliding are left out, so the spread isn't the whole error. These are single steps on an ideal face, and not rates of growth."}, "known_errors": ["This method's transition states missed our check against measurements: r²SCAN+rVV10 put 18 of 19, mostly of small molecules on silicon and metals, lower against the gas than experiments do, and was off by 0.38 eV on average (76% of their mean size, or 3.7 decades in a rate at 250 °C), and rev-vdW-DF2 by 0.30 eV (59%). A second check judged r²SCAN+rVV10's mean errors by pass marks that we fixed beforehand. Its measurements are mostly of small molecules, and its desorptions mostly of weakly bound ones, near 200 K. The 55 free-energy barriers to desorption from metals were 22% off, mostly too high, which passes, but is no better than guessing one value for all (rev-vdW-DF2 was 30% off, mostly too low, and misses). Without Au and Ag r²SCAN+rVV10's error is 32%, which would miss. The 31 on bare oxides and graphite were 18% off, which passes (rev-vdW-DF2 was 29% off, and misses). The 20 prefactors of desorption were 1.5 decades off, mostly too high, which only just passes, but is no better than guessing one value for all. The 16 free-energy barriers to a first reaction on metals were 26% off, mostly too low, which misses (rev-vdW-DF2 was 26% off, mostly too low, and misses). The 14 free-energy barriers to a layer's decomposition on metals were 51% off, mostly too high, which misses, and is no better than guessing one value for all (rev-vdW-DF2 was 50% off, and misses). The worst was four times too high, in a perfect layer that left its fragments no free site, and 3 more layers gave no value. The 10 chances that a precursor reacts at a collision were 4.2 decades off, too high in 8, which misses, and is no better than guessing one value for all (rev-vdW-DF2 was 4.0 decades off, too high in 8, and misses). About half of those references are our estimates from the dose that saturates a face, whereas the calculation is for its best site. The 12 chances that H₂ or CH₄ reacts at a collision with a metal were 1.6 decades off, too high in 12, which passes (rev-vdW-DF2 was 1.0 decades off, too high in 10, and passes). The 43 full layers' densities were 27% off, which misses. On metals the outcome was right for 42 of 43 molecules that react on heating, and 18 of 27 that leave whole, which misses. Another 5 of its slowest cases hadn't ended. No rate was checked for a precursor of Mo, Ru or Hf, on a native oxide, or for any precursor on a layer.", "The layer is one packing in a small periodic cell, on an ideal slab, and a missing molecule repeats in every cell. A real layer has a range of gaps, and boundaries and dirt, and can spread aside to make room. A co-reactant can also change it, as by hydrolysing a silane's remaining ligands. So these numbers don't say whether a real film grows. No barrier in a layer has been checked against a measurement.", "Forty cases on layers were searched again, from another seed and with twice the effort. In r²SCAN+rVV10, 76 bound states moved by 0.06 eV on average (5% of the binding), and three were lower by 0.2 to 0.9 eV. 126 reactions' tops moved by 0.15 eV (13% of their mean distance from the gas's level): 12 were lower by 0.2 to 1.3 eV, and 14 higher by 0.2 to 1.0. So the fastest rate at 250 °C moved over a hundredfold on 17 of 75 faces. Both searches share their potentials and their rules for sites, and can miss the same path.", "Outside the rates, energies are electronic ones, extrapolated to no smearing, with no zero-point, thermal or entropy terms and no spin–orbit coupling. They hold for this slab and coverage, and the slab's size wasn't varied for this case.", "These are calculated steps on ideal slabs, and no forecast of whether or where a film grows, even where the methods agree. A rule that we built on such steps called 22 of 50 published cases of selective deposition rightly (44%), where always saying “no selectivity” gets 25."], "doubts": ["This is one patch of 1.2 nm² of one glass, whose sites differ from each other and from other patches'."], "on_the_full_layer": {"the_layer_alone": {"room_above_the_roomiest_site_Å": 3.0, "gap_eV": {"r²SCAN+rVV10": 4.29, "HSE06-D3(BJ)": 4.88}, "band_edges_from_the_vacuum_eV": {"r²SCAN+rVV10": {"highest_filled": -4.86, "lowest_empty": -0.58}, "HSE06-D3(BJ)": {"highest_filled": -5.52, "lowest_empty": -0.64}}, "dipole_e_Å": 0.98}, "binding": {"doubts": ["Some of these results are doubtful; see the notes after them."], "value": {"quantity": "adsorption energy of the whole precursor, which is negative where it binds", "eV": {"r²SCAN+rVV10": -1.09, "HSE06-D3(BJ)": -1.1, "optB88-vdW": -1.16, "rev-vdW-DF2": -0.86, "ωB97M-V": -1.3}, "agreement": "The slab's 5 methods with dispersion agree on the sign, and span 0.44 eV, or 40% of r²SCAN+rVV10's value."}, "held_by": "bonding of its Hf to an inhibitor's O and hydrogen bonding of its Cl to the face's H", "shortest_distances_Å": {"its Cl to the face's H": 2.54, "its Hf to an inhibitor's O": 2.21}, "height_of_its_Hf_above_the_undisturbed_layer's_highest_heavy_atom_Å": -0.6, "bader_charge_of_the_bound_molecule_e": -0.05, "changes_among_the_surface's_own_bonds": "Hf79–O162 and O98–H102 formed, and O77–H102 and Hf79–O96 parted", "notes_on_the_results": {"doubts": ["A proton of the surface has already moved in the bound state, from which no path was searched, so a barrier from it is an upper limit, and a rate that waits on it a lower one.", "The whole precursor also has a lower state between the inhibitors. The rates don't wait in it, and so may be too high where it's cool."]}}, "reactions": [{"sort": "exchange of its Cl with the face's O–H", "equation": "O–H* + HfCl₄ → O–HfCl₃* + HCl"}, {"sort": "scission of its Hf–Cl bond", "equation": "HfCl₄ → HfCl₃* + Cl*"}, {"sort": "an attack at the O that anchors the inhibitor, with a ligand going to the face's Hf", "equation": "[C₅H₁₃O₂Si]* + HfCl₄ → Cl* + [C₅H₁₃O₂Si]HfCl₃*", "outcome": "Its products didn't keep their bonds as DFT relaxed them."}], "rates": {"celsius": [150, 250, 350], "gas_pressure_Pa": 10, "log10_collisions_with_a_site_per_second": [4.2, 4.1, 4.1], "the_whole_molecule": {"vibrations": "estimated", "entropy_of_adsorption_J_per_mol_K_at_250_C_and_1_bar": -197, "desorption": {"log10_prefactor_per_second_at_250_C": 18.2, "arrhenius_activation_energy_eV_at_250_C": {"r²SCAN+rVV10": 1.08, "rev-vdW-DF2": 0.85, "optB88-vdW": 1.14, "HSE06-D3(BJ)": 1.08, "ωB97M-V": 1.29}, "log10_rate_constant_per_second": {"r²SCAN+rVV10": [5.4, 7.8, 9.5], "rev-vdW-DF2": [8.1, 10.1, 11.4], "optB88-vdW": [4.6, 7.2, 8.9], "HSE06-D3(BJ)": [5.3, 7.8, 9.4], "ωB97M-V": [2.9, 5.8, 7.8], "spread": [5.2, 4.3, 3.6]}}, "log10_share_of_sites_taken_if_it_did_not_react": {"r²SCAN+rVV10": [-1.2, -3.7, -5.4], "rev-vdW-DF2": [-4.0, -5.9, -7.3], "optB88-vdW": [-0.6, -3.1, -4.9], "HSE06-D3(BJ)": [-1.2, -3.7, -5.4], "ωB97M-V": [0.0, -1.7, -3.7], "spread": [4.0, 4.2, 3.6]}}, "reactions": [{"equation": "O–H* + HfCl₄ → O–HfCl₃* + HCl"}, {"equation": "HfCl₄ → HfCl₃* + Cl*"}]}}, "on_the_layer_with_one_molecule_missing": {"the_layer_alone": {"room_above_the_roomiest_site_Å": 4.0, "gap_eV": {"r²SCAN+rVV10": 4.29, "HSE06-D3(BJ)": 5.03}, "band_edges_from_the_vacuum_eV": {"r²SCAN+rVV10": {"highest_filled": -4.99, "lowest_empty": -0.7}, "HSE06-D3(BJ)": {"highest_filled": -5.66, "lowest_empty": -0.63}}, "dipole_e_Å": 0.9}, "binding": {"value": {"quantity": "adsorption energy of the whole precursor, which is negative where it binds", "eV": {"r²SCAN+rVV10": -1.71, "HSE06-D3(BJ)": -1.97, "optB88-vdW": -1.79, "rev-vdW-DF2": -1.47, "ωB97M-V": -1.86}, "agreement": "The slab's 5 methods with dispersion agree on the sign, and span 0.50 eV, or 29% of r²SCAN+rVV10's value."}, "held_by": "bonding of its Hf to the face's O and bonding of its Cl to the face's Hf", "shortest_distances_Å": {"its Cl to the face's Hf": 2.8, "its Hf to the face's O": 2.01}, "height_of_its_Hf_above_the_undisturbed_layer's_highest_heavy_atom_Å": -1.9, "bader_charge_of_the_bound_molecule_e": -0.13, "changes_among_the_surface's_own_bonds": "Hf79–O96 parted"}, "reactions": [{"sort": "exchange of its Cl with the face's O–H", "equation": "O–H* + HfCl₄ → O–HfCl₃* + HCl", "outcome": "DFT converged a saddle, which in the learned potential leads from the whole precursor to the products. On the way in between the inhibitors, the potential found no hump that lay above both its own top of the reaction and a level 1.1 eV under the gas.", "values": [{"quantity": "energy of the saddle, from the layer and the gas apart", "eV": {"r²SCAN+rVV10": -1.03, "HSE06-D3(BJ)": -1.24, "optB88-vdW": -1.02, "rev-vdW-DF2": -0.72, "ωB97M-V": -1.09}, "agreement": "The slab's 5 methods with dispersion agree on the sign, and span 0.52 eV, or 50% of r²SCAN+rVV10's value."}, {"quantity": "barrier, from the bound precursor to the saddle", "eV": {"r²SCAN+rVV10": 0.68, "HSE06-D3(BJ)": 0.72, "optB88-vdW": 0.78, "rev-vdW-DF2": 0.74, "ωB97M-V": 0.76}, "agreement": "The slab's 5 methods with dispersion span 0.10 eV, or 15% of r²SCAN+rVV10's value."}, {"quantity": "that top less the same reaction's on the clean face, each from its own reactants apart, in its own cell and at its own best site, which needn't be the same one", "eV": {"r²SCAN+rVV10": 0.61, "HSE06-D3(BJ)": 0.52, "optB88-vdW": 0.48, "rev-vdW-DF2": 0.59, "ωB97M-V": 0.51}, "agreement": "The slab's 5 methods with dispersion agree on the sign, and span 0.13 eV, or 21% of r²SCAN+rVV10's value."}, {"quantity": "reaction energy with all the products on the surface, from the layer and the gas apart", "eV": {"r²SCAN+rVV10": -1.42, "HSE06-D3(BJ)": -1.63, "optB88-vdW": -1.51, "rev-vdW-DF2": -1.18, "ωB97M-V": -1.57}, "agreement": "The slab's 5 methods with dispersion agree on the sign, and span 0.45 eV, or 32% of r²SCAN+rVV10's value."}, {"quantity": "reaction energy with its last product in the gas, from the layer and the gas apart", "eV": {"r²SCAN+rVV10": -0.98, "HSE06-D3(BJ)": -1.21, "optB88-vdW": -1.04, "rev-vdW-DF2": -0.78, "ωB97M-V": -1.17}, "agreement": "The slab's 5 methods with dispersion agree on the sign, and span 0.43 eV, or 44% of r²SCAN+rVV10's value."}], "states": [{"state": "the reaction's top", "energy_eV": -1.03, "lengths_Å": {"H97–Cl147": 1.6, "Hf146–O78": 2.07, "O96–H97": 1.14, "Hf146–Cl147": 3.28}, "height_of_its_Hf_above_the_undisturbed_layer's_highest_heavy_atom_Å": -3.3, "other_changes_among_the_surface's_own_bonds": "Hf79–O96 parted", "bonded_neighbours_Å": {"O78": "Hf146 2.07, Hf62 2.12, Hf79 2.28, Hf84 2.58", "O96": "H97 1.14, Hf146 1.95, Hf55 2.10", "H97": "O96 1.14, Cl147 1.60", "Hf146": "O96 1.95, O78 2.07, Cl148 2.37, Cl149 2.39, Cl150 2.49", "Cl147": "H97 1.60"}, "bader_charges_e": {"O78": -1.38, "O96": -1.29, "H97": 0.56, "Hf146": 2.55, "Cl147": -0.68}, "gap_eV": {"r²SCAN+rVV10": 4.05, "HSE06-D3(BJ)": 5.13}, "dipole_e_Å": -0.23}, {"state": "the products on the surface", "energy_eV": -1.42, "lengths_Å": {"H97–Cl147": 1.31, "Hf146–O78": 2.14, "O96–H97": 1.77, "Hf146–Cl147": 4.21}, "height_of_its_Hf_above_the_undisturbed_layer's_highest_heavy_atom_Å": -3.3, "other_changes_among_the_surface's_own_bonds": "Hf79–O96 parted", "bonded_neighbours_Å": {"O78": "Hf62 2.12, Hf146 2.14, Hf79 2.25, Hf84 2.45", "O96": "Hf146 1.87, Hf55 2.08", "H97": "Cl147 1.31", "Hf146": "O96 1.87, O78 2.14, Cl149 2.38, Cl148 2.38, Cl150 2.49", "Cl147": "H97 1.31"}, "bader_charges_e": {"O78": -1.4, "O96": -1.25, "H97": 0.39, "Hf146": 2.5, "Cl147": -0.42}, "gap_eV": {"r²SCAN+rVV10": 4.13, "HSE06-D3(BJ)": 5.21}, "dipole_e_Å": -0.04}, {"state": "the surface without what leaves", "energy_eV": -0.98, "lengths_Å": {"Hf146–O78": 2.15}, "height_of_its_Hf_above_the_undisturbed_layer's_highest_heavy_atom_Å": -3.3, "other_changes_among_the_surface's_own_bonds": "Hf79–O96 parted", "bonded_neighbours_Å": {"O78": "Hf62 2.12, Hf146 2.15, Hf79 2.26, Hf84 2.44", "O96": "Hf146 1.85, Hf55 2.05", "Hf146": "O96 1.85, O78 2.15, Cl149 2.38, Cl148 2.40, Cl150 2.48"}, "bader_charges_e": {"O78": -1.4, "O96": -1.24, "Hf146": 2.5}, "gap_eV": {"r²SCAN+rVV10": 4.17, "HSE06-D3(BJ)": 5.25}, "dipole_e_Å": 0.21}], "positions_Å": {"the reaction's top": "Hf55 4.28 4.72 16.86; Hf62 -0.86 5.14 14.60; O78 0.57 4.92 16.16; Hf79 1.81 3.27 15.20; Hf84 1.99 6.95 15.45; O96 2.63 4.37 18.12; H97 2.84 4.01 19.19; Hf146 0.70 4.63 18.20; Cl147 2.55 3.59 20.70; Cl148 -0.80 4.47 20.03; Cl149 0.70 7.02 18.30; Cl150 0.39 2.30 17.36"}}, {"sort": "scission of its Hf–Cl bond", "equation": "HfCl₄ → HfCl₃* + Cl*"}, {"sort": "an attack across the Si–O bond that anchors the inhibitor", "equation": "O–[C₅H₁₃O₂Si]* + HfCl₄ → O–HfCl₃* + [C₅H₁₃O₂Si]Cl*", "outcome": "Its products didn't keep their bonds as DFT relaxed them."}], "rates": {"celsius": [150, 250, 350], "gas_pressure_Pa": 10, "log10_collisions_with_a_site_per_second": [4.2, 4.1, 4.1], "the_whole_molecule": {"vibrations": "estimated", "entropy_of_adsorption_J_per_mol_K_at_250_C_and_1_bar": -194, "desorption": {"log10_prefactor_per_second_at_250_C": 18.0, "arrhenius_activation_energy_eV_at_250_C": {"r²SCAN+rVV10": 1.72, "rev-vdW-DF2": 1.48, "optB88-vdW": 1.8, "HSE06-D3(BJ)": 1.98, "ωB97M-V": 1.87}, "log10_rate_constant_per_second": {"r²SCAN+rVV10": [-2.5, 1.4, 4.1], "rev-vdW-DF2": [0.4, 3.8, 6.1], "optB88-vdW": [-3.4, 0.7, 3.5], "HSE06-D3(BJ)": [-5.5, -1.0, 2.0], "ωB97M-V": [-4.2, 0.1, 2.9], "spread": [5.9, 4.8, 4.1]}}, "log10_share_of_sites_taken_if_it_did_not_react": {"r²SCAN+rVV10": [0.0, 0.0, -0.3], "rev-vdW-DF2": [0.0, -0.2, -2.0], "optB88-vdW": [0.0, 0.0, -0.1], "HSE06-D3(BJ)": [0.0, 0.0, 0.0], "ωB97M-V": [0.0, 0.0, 0.0], "spread": [0.0, 0.2, 2.0]}}, "reactions": [{"equation": "O–H* + HfCl₄ → O–HfCl₃* + HCl", "vibrations": "calculated and from the clean face and estimated", "over_its_transition_state_from_the_bound_molecule": {"log10_prefactor_per_second_at_250_C": 13.1, "arrhenius_activation_energy_eV_at_250_C": {"r²SCAN+rVV10": 0.67, "rev-vdW-DF2": 0.73, "optB88-vdW": 0.77, "HSE06-D3(BJ)": 0.72, "ωB97M-V": 0.75}, "log10_rate_constant_per_second": {"r²SCAN+rVV10": [5.1, 6.6, 7.7], "rev-vdW-DF2": [4.4, 6.0, 7.2], "optB88-vdW": [4.0, 5.7, 6.9], "HSE06-D3(BJ)": [4.6, 6.2, 7.3], "ωB97M-V": [4.1, 5.8, 7.0], "spread": [1.1, 0.9, 0.8]}}, "log10_reverse_rate_constant_per_second": {"r²SCAN+rVV10": [7.8, 8.5, 9.0], "rev-vdW-DF2": [6.9, 7.8, 8.4], "optB88-vdW": [6.5, 7.5, 8.1], "HSE06-D3(BJ)": [7.8, 8.6, 9.1], "ωB97M-V": [6.7, 7.7, 8.3], "spread": [1.3, 1.1, 1.0]}, "desorption_of_its_by_product": {"log10_prefactor_per_second_at_250_C": 14.7, "arrhenius_activation_energy_eV_at_250_C": {"r²SCAN+rVV10": 0.35, "rev-vdW-DF2": 0.32, "optB88-vdW": 0.4, "HSE06-D3(BJ)": 0.34, "ωB97M-V": 0.32}, "log10_rate_constant_per_second": {"r²SCAN+rVV10": [10.5, 11.3, 11.8], "rev-vdW-DF2": [10.9, 11.6, 12.1], "optB88-vdW": [10.0, 10.9, 11.5], "HSE06-D3(BJ)": [10.6, 11.4, 11.9], "ωB97M-V": [10.8, 11.6, 12.1], "spread": [0.9, 0.7, 0.6]}}, "log10_chance_that_a_colliding_molecule_reacts_before_it_leaves": {"r²SCAN+rVV10": [0.0, 0.0, 0.0], "rev-vdW-DF2": [0.0, 0.0, 0.0], "optB88-vdW": [0.0, 0.0, 0.0], "HSE06-D3(BJ)": [0.0, 0.0, 0.0], "ωB97M-V": [0.0, 0.0, 0.0], "spread": [0.0, 0.0, 0.0]}, "log10_rate_per_site_per_second_if_it_were_the_only_reaction": {"r²SCAN+rVV10": [4.1, 4.1, 4.1], "rev-vdW-DF2": [3.9, 4.1, 4.0], "optB88-vdW": [3.7, 4.1, 4.1], "HSE06-D3(BJ)": [4.0, 4.1, 4.1], "ωB97M-V": [3.8, 4.1, 4.1], "spread": [0.4, 0.0, 0.1]}}, {"equation": "HfCl₄ → HfCl₃* + Cl*"}]}}, "run_times": ["annealing of the layer with the learned potential PET-MAD and D3(BJ), 2 runs (145 to 165 atoms): 1,157 to 1,315 s each on 16 vCPUs (AMD EPYC).", "search for the precursor's poses on the layer with the learned potential PET-MAD and D3(BJ), 2 runs (150 to 170 atoms): 697 to 969 s each on 16 vCPUs (Intel Xeon).", "search for the precursor's reaction in the layer with the learned potential PET-MAD and D3(BJ), 6 runs (150 to 170 atoms): 2,847 to 4,418 s each on 16 vCPUs (AMD EPYC, Intel Xeon).", "r²SCAN+rVV10 relaxation of a molecule in the DFT code, with the learned potential PET-MAD choosing the steps, 2 runs (2 to 5 atoms): 15 to 19 s each on 8 vCPUs (AMD EPYC).", "r²SCAN+rVV10 single point of a molecule in the DFT code, with a search for lower electronic states, 2 runs (2 to 5 atoms): 16 to 35 s each on 8 vCPUs (AMD EPYC).", "r²SCAN+rVV10 relaxation, with the learned potential PET-MAD choosing the steps, 21 runs (145 to 170 atoms): 28 to 526 s each on 16 vCPUs (AMD EPYC, Intel Xeon).", "anneals by molecular dynamics, and relaxations with a learned potential, and not DFT, 8 runs (150 to 170 atoms): 71 to 203 s each on one shared H100.", "r²SCAN+rVV10 single point, with a search for lower electronic states, 15 runs (145 to 170 atoms): 105 to 618 s each on 16 vCPUs (AMD EPYC, Intel Xeon).", "r²SCAN+rVV10 held relaxation, with the learned potential PET-MAD choosing the steps, 4 runs (170 atoms): 58 to 196 s each on 16 vCPUs (AMD EPYC, Intel Xeon).", "rev-vdW-DF2 single point, with a search for lower electronic states, 2 runs (145 to 165 atoms): 59 s each on 16 vCPUs (AMD EPYC).", "optB88-vdW single point, with a search for lower electronic states, 2 runs (145 to 165 atoms): 46 to 180 s each on 16 vCPUs (AMD EPYC, Intel Xeon).", "HSE06-D3(BJ) single point, with a search for lower electronic states, 2 runs (145 to 165 atoms): 22 to 23 s each on one H100.", "ωB97M-V single point, with a search for lower electronic states, 2 runs (145 to 165 atoms): 49 to 53 s each on one H100.", "rev-vdW-DF2 single point of a molecule in the DFT code, with a search for lower electronic states, 2 runs (2 to 5 atoms): 15 to 25 s each on 8 vCPUs (AMD EPYC).", "optB88-vdW single point of a molecule in the DFT code, with a search for lower electronic states, 2 runs (2 to 5 atoms): 11 to 25 s each on 8 vCPUs (AMD EPYC).", "HSE06-D3(BJ) single point of a molecule in the DFT code, with a search for lower electronic states, 2 runs (2 to 5 atoms): 14 to 31 s each on 8 vCPUs (AMD EPYC).", "ωB97M-V single point of a molecule in the DFT code, with a search for lower electronic states, 2 runs (2 to 5 atoms): 35 to 54 s each on 8 vCPUs (AMD EPYC).", "rev-vdW-DF2 single points on 8 structures in the DFT code, with a search for lower electronic states (170 atoms): 795 s on 16 vCPUs (AMD EPYC).", "optB88-vdW single points on 8 structures in the DFT code, with a search for lower electronic states (170 atoms): 1,538 s on 16 vCPUs (Intel Xeon).", "HSE06-D3(BJ) single points on 8 structures in the DFT code, with a search for lower electronic states (170 atoms): 185 s on one H100.", "ωB97M-V single points on 8 structures in the DFT code, with a search for lower electronic states (170 atoms): 524 s on one H100.", "r²SCAN+rVV10 search for a saddle in the DFT code, with the learned potential PET-MAD choosing the steps, 4 runs (150 atoms): 158 to 1,211 s each on 16 vCPUs (AMD EPYC, Intel Xeon).", "rev-vdW-DF2 single points on 6 structures in the DFT code, with a search for lower electronic states (150 atoms): 512 s on 16 vCPUs (Intel Xeon).", "optB88-vdW single points on 6 structures in the DFT code, with a search for lower electronic states (150 atoms): 328 s on 16 vCPUs (AMD EPYC).", "HSE06-D3(BJ) single points on 6 structures in the DFT code, with a search for lower electronic states (150 atoms): 153 s on one H100.", "ωB97M-V single points on 6 structures in the DFT code, with a search for lower electronic states (150 atoms): 11,105 s on 16 vCPUs (AMD EPYC).", "r²SCAN+rVV10 force constants by finite differences in the DFT code, 2 runs (145 to 150 atoms): 210 to 1,189 s each on 16 vCPUs (AMD EPYC, Intel Xeon).", "r²SCAN+rVV10 force constants by finite differences in the DFT code (5 atoms): 127 s on 8 vCPUs (AMD EPYC)."]}